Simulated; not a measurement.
{"subject": "Segregation of Ta in place of Al to the Σ3 (112)[1-10] symmetric tilt boundary of RhAl (CsCl type)", "series": ["Guests in place of Al at the Σ3 (112)[1-10] symmetric tilt boundary of RhAl (CsCl type), in which the guest changes", "Ta in place of Al at the grain boundaries of RhAl (CsCl type), in which the boundary changes"], "method": "Plane-wave PAW r²SCAN, at a cutoff of 450 eV, with no spin–orbit coupling, zero-point energy or entropy. The periodic cell has 192 sites and one guest for every 0.87 nm² of the boundary, 9.9 Å from its images. Its size is fixed, and its second boundary, whose atoms are held, is 14.8 Å away. The learned potential PET-MAD proposed forms at the boundary from 30 starts. r²SCAN relaxed 3 of those forms, mostly the likeliest to be lowest. The perfect crystal, in a cell of 128 sites, was searched likewise. Throughout, the perfect crystal included, the guest replaces one Al atom. It may prefer another sort of site, which isn't compared here. A guest beside a vacancy wasn't tried, and a large one may lie lower there. Relaxations ran to 0.015 eV/Å, looser than the program's default, on 4 k-points with a Gaussian smearing of 0.25 eV. Each energy is a single point on 22 k-points, at a smearing of 0.15 eV, with a search for lower electronic states, extrapolated to no smearing. In those the program solves a few k-points and interpolates to the rest, which isn't its default, and the search's trials take a coarser mesh. The other cells' meshes are about as dense. The other methods are such single points on r²SCAN's lowest structures, scaled to their own volume of RhAl: PBEsol (360 eV, lengths × 0.9977) and RPBE (360 eV, lengths × 1.0142). Neighbours are an element's atoms up to 1.25 times as far as its nearest. A segregation energy is a form's energy less that of the guest's lowest form in the perfect crystal, so a negative one means that the boundary binds it. Whether the guest would dissolve or precipitate isn't tested.", "known_errors": "In our tests on 6 cases in conducting compounds, twice the area moved the lowest segregation energy by 0.03 eV on average (3% of the mean size, and at most 0.05 eV), and the change in the work of separation by 0.02 eV on average (2% of the mean size, and at most 0.03 eV). Harder searches on other potentials found a form over 0.05 eV lower, in the bulk or at the boundary, in 1 of 20 random cases, and on the faces in 1 of 20. The wider cells were of NiAl, RuAl and TiN, the searches were in those, ZrN and TaN, and neither had a silicide or an antisite.", "lab_check": "Too few measurements could be compared to pass or fail our segregation energies in conducting compounds. Against the only one, a loosely measured free energy in NiAl, r²SCAN bound the guest too strongly, by 438% of the measured size.", "clean_boundary": {"method": "r²SCAN", "crystal": "CsCl type", "sigma": 3, "disorientation_deg": 60.0, "energy_J_m2": 0.646, "excess_volume_A": 0.18, "work_of_separation_J_m2": 3.93, "roomiest_hole_radius_A": 1.9, "roomiest_hole_radius_in_the_bulk_A": 1.67, "repeat_in_coincidence_cells": 1, "found_by": "A search of 1,212 trials on interatomic potentials, ranked by the learned PET-MAD, varied the grains' slide, the boundary's number of atoms and its repeat, at the crystal's composition. r²SCAN relaxed the lowest candidates, and this is the lowest of those that ended soundly, or the simplest that ties with it."}, "in_the_perfect_crystal": [{"form": "in place of Al", "r²SCAN": {"site_without_the_guest": {"neighbours": "8 Rh at a mean 2.58 Å and 6 Al at a mean 2.98 Å", "Voronoi_volume_A3": 13.2}, "guest_to_neighbours_A": {"Rh": [2.61, 2.61, 2.61, 2.61, 2.61, 2.61, 2.61, 2.61], "Al": [3.01, 3.01, 3.01, 3.01, 3.01, 3.01]}, "guest_Voronoi_volume_A3": 13.6, "largest_move_of_the_host_A": 0.04, "guest_Bader_charge_e": 1.54}}], "at_the_boundary": [{"form": "in place of Al, on the plane (the roomiest site)", "such_places_per_nm2": 4.6, "r²SCAN": {"site_without_the_guest": {"neighbours": "8 Rh at a mean 2.64 Å and 6 Al at a mean 3.03 Å", "Voronoi_volume_A3": 14.2}, "guest_to_neighbours_A": {"Rh": [2.56, 2.62, 2.65, 2.65, 2.65, 2.65, 2.68, 2.68], "Al": [3.06, 3.06, 3.06, 3.06, 3.08, 3.08]}, "guest_Voronoi_volume_A3": 14.3, "largest_move_of_the_host_A": 0.04, "guest_Bader_charge_e": 1.53, "segregation_energy_eV": -0.69}}, {"form": "in place of Al, 2.5 Å from the plane (the tightest site)", "such_places_per_nm2": 9.2, "r²SCAN": {"site_without_the_guest": {"neighbours": "8 Rh at a mean 2.59 Å and 6 Al at a mean 2.98 Å", "Voronoi_volume_A3": 13.3}, "guest_to_neighbours_A": {"Rh": [2.55, 2.55, 2.59, 2.61, 2.62, 2.66, 2.66, 2.66], "Al": [2.97, 2.97, 3.02, 3.02, 3.05, 3.07]}, "guest_Voronoi_volume_A3": 13.7, "largest_move_of_the_host_A": 0.06, "guest_Bader_charge_e": 1.54, "segregation_energy_eV": -0.51}}, {"form": "in place of Al, 1.3 Å from the plane", "such_places_per_nm2": 9.2, "r²SCAN": {"site_without_the_guest": {"neighbours": "7 Rh at a mean 2.59 Å and 6 Al at a mean 2.93 Å", "Voronoi_volume_A3": 13.7}, "guest_to_neighbours_A": {"Rh": [2.58, 2.62, 2.63, 2.63, 2.64, 2.64, 2.64], "Al": [2.72, 3.01, 3.01, 3.02, 3.02, 3.05]}, "guest_Voronoi_volume_A3": 14.3, "largest_move_of_the_host_A": 0.13, "guest_Bader_charge_e": 1.39, "segregation_energy_eV": -0.46}}], "lowest_form": {"segregation_energy_eV": {"r²SCAN": -0.69, "PBEsol": -0.67, "RPBE": -0.61}, "agreement": "The methods agree on the sign. In r²SCAN, PBEsol and RPBE the boundary binds the guest. They span 0.08 eV, or 12% of the largest."}, "cohesion": {"method": "The cell is parted at the weakest cut that was found for the clean boundary (others may be as weak) by 13 Å of vacuum, with a dipole correction, and relaxed. The change in the work of separation is the guest's energy on the faces less that in its lowest form at the boundary (Rice and Wang's measure), so a positive one strengthens it and a negative one embrittles it. This is ideal brittle parting, with no plasticity, and it matters only as far as the guest gathers there. r²SCAN relaxed 3 of the potential's forms on the faces.", "lab_check": "Too few measurements could be compared to pass or fail our changes to cohesion in conducting compounds. r²SCAN had the right sign for 0 of 2 guests that mechanical tests find to strengthen NiAl's boundaries, or for 2 of 2 with the guest left where the cut finds it. No other compound was checked.", "with_the_guest_in_its_lowest_form_on_or_just_under_either_face": {"form": "in place of Al, 0.9 Å beneath the outermost plane of a face that ends in Al and Rh, though open to the vacuum", "r²SCAN": {"site_without_the_guest": {"neighbours": "7 Rh at a mean 2.59 Å and 5 Al at a mean 2.98 Å"}, "guest_to_neighbours_A": {"Rh": [2.48, 2.48, 2.55, 2.65, 2.73, 2.73, 2.75], "Al": [2.94, 2.94, 3.06, 3.07, 3.12]}, "largest_move_of_the_host_A": 0.08, "guest_Bader_charge_e": 1.5, "change_in_work_function_eV": 0.0, "segregation_energy_eV": -1.0}, "change_in_work_of_separation_eV_per_guest": {"r²SCAN": -0.31, "PBEsol": -0.26, "RPBE": -0.21}, "at_this_coverage": {"r²SCAN": {"J_m2": -0.06, "percent_of_the_clean_work": -1.5}}, "agreement": "The methods agree on the sign. In r²SCAN, PBEsol and RPBE it lowers the work of separation of the boundary. They span 0.10 eV, or 32% of the largest."}, "with_the_guest_left_where_that_cut_finds_it": {"form": "in place of Al, in the outermost plane of a face that ends in Al and Rh", "r²SCAN": {"site_without_the_guest": {"neighbours": "5 Rh at a mean 2.55 Å and 3 Al at a mean 2.92 Å"}, "guest_to_neighbours_A": {"Rh": [2.52, 2.52, 2.52, 2.55, 2.61], "Al": [2.94, 2.95, 3.03]}, "largest_move_of_the_host_A": 0.07, "guest_Bader_charge_e": 1.27, "change_in_work_function_eV": -0.14, "segregation_energy_eV": -0.09}, "change_in_work_of_separation_eV_per_guest": {"r²SCAN": 0.6, "PBEsol": 0.6, "RPBE": 0.6}, "at_this_coverage": {"r²SCAN": {"J_m2": 0.11, "percent_of_the_clean_work": 2.8}}, "agreement": "The methods agree on the sign. In r²SCAN, PBEsol and RPBE it raises the work of this parting, which isn't the easiest. They span 0.00 eV, or 0% of the largest."}}, "structure": {"about": "The lowest form at the boundary, relaxed in r²SCAN, in Å, from the guest outwards. The boundary is normal to z.", "cell": [[8.425, 5.159, 0.0], [-8.425, 5.159, 0.0], [0.0, 0.0, 29.547]], "atoms": "Ta 0.00 0.00 0.00; Rh 0.00 -2.56 0.00; Rh 0.00 2.62 0.00; Rh -2.08 0.89 -1.38; Rh -2.08 0.89 1.38; Rh 2.09 0.89 -1.38; Rh 2.09 0.89 1.38; Rh 0.00 -0.84 2.54; Rh 0.00 -0.84 -2.54; Al -2.13 -1.72 1.35; Al 2.13 -1.72 1.35; Al -2.13 -1.72 -1.35; Al 2.13 -1.72 -1.35; Al 0.00 1.78 -2.52; Al 0.00 1.78 2.52; Al -4.21 0.02 0.00; Al 4.22 0.02 0.00; Al 0.00 -3.41 2.50; Al 0.00 -3.41 -2.50; Al -2.11 3.46 -1.35; Al 2.11 3.46 -1.35; Al -2.11 3.46 1.35; Al 2.11 3.46 1.35; Al 2.11 0.05 3.75; Al 2.11 0.05 -3.75; Al -2.11 0.05 -3.75; Al -2.11 0.05 3.75; Rh -4.23 -2.57 0.00; Rh 4.23 -2.57 0.00; Rh -4.21 -0.83 -2.52; Rh 4.21 -0.82 2.52; Rh -4.21 -0.82 2.52; Rh 4.21 -0.83 -2.52; Rh 0.00 4.33 -2.52; Rh 0.00 4.33 2.52; Rh 2.10 -2.52 3.79; Rh 2.10 -2.52 -3.79; Rh -2.10 -2.52 -3.79; Rh -2.10 -2.52 3.79; Rh 0.00 0.91 -4.97; Rh 0.00 0.91 4.97; Rh 2.11 2.63 -3.78; Rh -2.11 2.63 -3.78; Rh 2.11 2.63 3.78; Rh -2.11 2.63 3.78; Al 0.00 -5.14 0.00; Al -4.23 1.77 -2.49; Al -4.23 1.77 2.49; Al 4.23 1.77 -2.49; Al 4.23 1.77 2.49; Al 0.00 -1.67 4.98; Al 0.00 -1.67 -4.98; Al 0.00 3.50 -4.96; Al 0.00 3.50 4.96; Rh -6.32 0.89 -1.38; Rh -6.32 0.89 1.38; Rh 6.32 0.89 1.38; Rh 6.32 0.89 -1.38; Rh 0.00 -4.25 4.97; Rh 0.00 -4.25 -4.97; Rh 4.21 0.91 -4.96; Rh 4.21 0.91 4.96; Rh -4.22 0.91 -4.96; Rh -4.22 0.91 4.96; Rh 2.11 -0.80 6.19; Rh 2.11 -0.80 -6.19; Rh -2.11 -0.80 -6.19; Rh -2.11 -0.80 6.19; Al 4.21 -1.66 4.95; Al 4.21 -1.66 -4.95; Al -4.21 -1.66 -4.95; Al -4.21 -1.66 4.95; Al 2.10 1.78 -6.18; Al 2.10 1.78 6.18; Al -2.11 1.78 -6.18; Al -2.11 1.78 6.18; Al 6.32 0.05 3.74; Al 6.32 0.05 -3.74; Al -6.32 0.05 -3.74; Al -6.32 0.05 3.74; Al 2.10 -3.38 6.19; Al 2.10 -3.39 -6.19; Al -2.11 -3.38 -6.19; Al -2.11 -3.38 6.19; Al 0.00 0.06 -7.40; Al 0.00 0.06 7.40; Rh 0.00 -2.52 7.40; Rh 0.00 -2.52 -7.40; Rh 0.00 2.64 -7.40; Rh 0.00 2.64 7.40; Al 4.21 0.06 -7.40; Al 4.21 0.06 7.40; Al -4.22 0.06 -7.40; Al -4.22 0.06 7.40; Rh 4.21 -2.52 7.39; Rh 4.21 -2.52 -7.39; Rh 6.32 -0.80 6.18; Rh 6.32 -0.80 -6.18; Rh -4.22 -2.52 -7.39; Rh -4.22 -2.52 7.39; Rh -6.32 -0.80 -6.18; Rh -6.32 -0.80 6.18; Rh 2.10 0.92 -8.60; Rh 2.10 0.92 8.60; Rh -2.11 0.92 -8.60; Rh -2.11 0.92 8.60; Al 0.00 -5.10 7.40; Al 0.00 -5.10 -7.40; Al 2.10 -1.65 8.61; Al 2.10 -1.65 -8.61; Al -2.11 -1.65 8.61; Al -2.11 -1.65 -8.61; Al 2.10 3.51 -8.61; Al 2.10 3.51 8.61; Al -2.11 3.51 -8.61; Al -2.11 3.51 8.61; Rh -0.01 -0.79 -9.83; Rh -0.01 -0.79 9.83; Al -0.01 1.79 -9.83; Al -0.01 1.79 9.83; Al -0.01 -3.37 9.84; Al -0.01 -3.37 -9.84; Rh 6.31 0.92 -8.60; Rh 6.31 0.92 8.60; Rh 4.21 -0.79 -9.82; Rh 4.21 -0.79 9.82; Rh -6.32 0.92 -8.60; Rh -6.32 0.92 8.60; Rh -4.22 -0.79 -9.82; Rh -4.22 -0.79 9.82; Rh -0.01 4.37 -9.82; Rh -0.01 4.37 9.83; Al 4.21 1.79 -9.83; Al 4.21 1.79 9.83; Al -4.22 1.79 -9.83; Al -4.22 1.79 9.83; Al 2.10 0.08 -11.05; Al 2.10 0.08 11.05; Al -2.11 0.08 -11.05; Al -2.11 0.08 11.05; Rh 2.10 -2.51 11.00; Rh 2.10 -2.51 -11.00; Rh -2.11 -2.51 11.00; Rh -2.11 -2.51 -11.00; Rh 2.10 2.65 -11.00; Rh 2.10 2.65 11.00; Rh -2.11 2.65 -11.00; Rh -2.11 2.65 11.00; Rh -0.01 0.95 -12.27; Rh -0.01 0.95 12.27; Al -0.01 -1.64 -12.30; Al -0.01 -1.64 12.30; Al 6.31 0.08 -11.05; Al 6.31 0.08 11.05; Al -6.32 0.08 -11.05; Al -6.32 0.08 11.05; Al -0.01 3.52 -12.30; Al -0.01 3.52 12.30; Rh -0.01 -4.21 12.27; Rh -0.01 -4.21 -12.27; Rh 4.20 0.95 12.27; Rh 4.20 0.95 -12.27; Rh -4.22 0.95 12.27; Rh -4.22 0.95 -12.27; Al 4.20 -1.64 -12.30; Al 4.20 -1.64 12.30; Al -4.22 -1.64 -12.30; Al -4.22 -1.64 12.30; Rh 2.10 -0.77 -13.40; Rh 2.10 -0.77 13.40; Rh -2.11 -0.77 -13.40; Rh -2.11 -0.77 13.40; Al 2.10 1.83 13.43; Al 2.10 1.83 -13.43; Al -2.11 1.83 13.43; Al -2.11 1.83 -13.43; Al 2.10 -3.33 13.43; Al 2.10 -3.33 -13.43; Al -2.11 -3.33 13.43; Al -2.11 -3.33 -13.43; Al -0.01 0.10 -14.77; Rh 6.31 -0.77 -13.40; Rh 6.31 -0.77 13.40; Rh -6.33 -0.77 -13.40; Rh -6.33 -0.77 13.40; Rh -0.01 -2.47 -14.77; Rh -0.01 2.69 -14.77; Al 4.20 0.10 -14.77; Al -4.22 0.10 -14.77; Rh 4.20 -2.47 -14.77; Rh -4.22 -2.47 -14.77; Al -0.01 -5.06 -14.77"}, "run_times": ["relaxations with the learned potential PET-MAD, which propose the guest's sites, 3 runs (128 to 192 atoms): 55 to 158 s each on 16 vCPUs (AMD EPYC, Intel Xeon).", "r²SCAN relaxation, 7 runs (128 to 192 atoms): 104 to 275 s each on 8 vCPUs (AMD EPYC, Intel Xeon).", "r²SCAN single point, with a search for lower electronic states, in the DFT code, 4 runs (128 to 192 atoms): 32 to 71 s each on one H100.", "r²SCAN single point, with a search for lower electronic states, in the DFT code, 4 runs (128 to 192 atoms): 251 to 806 s each on 16 vCPUs (AMD EPYC, Intel Xeon).", "PBEsol stresses of the perfect crystal, for its lattice, in the DFT code (2 atoms): 10 s on 16 vCPUs (AMD EPYC).", "PBEsol single point, with a search for lower electronic states, in the DFT code, 2 runs (128 to 192 atoms): 136 to 349 s each on 16 vCPUs (AMD EPYC 9755, Intel Xeon).", "PBEsol single point, with a search for lower electronic states, in the DFT code, 5 runs (128 to 192 atoms): 21 to 31 s each on one H100.", "RPBE stresses of the perfect crystal, for its lattice, in the DFT code (2 atoms): 8 s on 16 vCPUs (AMD EPYC).", "RPBE single point, with a search for lower electronic states, in the DFT code, 2 runs (128 to 192 atoms): 235 to 421 s each on 16 vCPUs (AMD EPYC, Intel Xeon).", "RPBE single point, with a search for lower electronic states, in the DFT code, 2 runs (128 to 192 atoms): 17 to 28 s each on one H200.", "r²SCAN single point, with a search for lower electronic states, in the DFT code, 2 runs (192 atoms): 46 to 66 s each on one H200.", "r²SCAN relaxation, 2 runs (192 atoms): 16 to 20 s each on one H100.", "r²SCAN relaxation, 3 runs (192 atoms): 303 to 885 s each on 16 vCPUs (Intel Xeon).", "RPBE single point, with a search for lower electronic states, in the DFT code, 3 runs (192 atoms): 30 to 38 s each on one H100."]}